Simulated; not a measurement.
{"formula": "YMg14Mn", "space_group": "Amm2", "property": "electric field gradients and quadrupole couplings", "method": {"name": "r²SCAN", "program": "dft", "known_error": "In our tests on 74 crystals, none a known magnet or with a U, 83 quadrupole couplings lay typically 10% from the measured ones, but small ones can be far off, and in four salts with nearly degenerate d orbitals Fe's Mössbauer splittings were mostly 1.6 to 3 times too large."}, "notes": ["The gradients are for atoms at rest. Vzz is the tensor's principal value of largest size. A coupling is the size of eQVzz/h, for the isotope's tabulated quadrupole moment Q (Stone, IAEA, INDC(NDS)-0833, 2021). A site's number counts its element's sites in the structure's order.", "The gradients are those of the magnetic state, whose order, uneven filling of the orbitals or slight distortion can give a site a gradient or an asymmetry that the structure's symmetry forbids. Where it makes a site's atoms differ, the largest is given. An NQR line leaves out the hyperfine field of that order, which would split it.", "The remaining notes are on the crystal's structure and ground state.", "r²SCAN can give a metal moments that are too large, or that the real one lacks, and can choose the wrong order."], "caution": "Some of these results are doubtful; see the notes after them.", "structure": {"cell": {"a": 10.248, "b": 6.343, "c": 11.278}, "sites": [["Y", "2a", 0, 0, 0], ["Mg", "2b", 0.5, 0, 0.0078], ["Mg", "2b", 0.5, 0, 0.5061], ["Mg", "4c", 0.2349, 0, 0.3491], ["Mg", "4c", 0.2578, 0, 0.8409], ["Mg", "4d", 0, 0.2431, 0.7492], ["Mg", "4e", 0.5, 0.2455, 0.2578], ["Mg", "8f", 0.2514, 0.2474, 0.593], ["Mn", "2a", 0, 0, 0.5151]], "relaxed_in": "r²SCAN", "starting_structure": "a calculated one from the Alexandria database"}, "values": {"sites": {"Y": {"Vzz_1e21_V_per_m2": 3.23, "asymmetry": 0.37}, "Mg1": {"Vzz_1e21_V_per_m2": 0.35, "asymmetry": 0.28, "isotope": "25Mg", "quadrupole_coupling_size_MHz": 1.69, "highest_NQR_line_MHz": 0.498}, "Mg2": {"Vzz_1e21_V_per_m2": 0.32, "asymmetry": 0.23, "isotope": "25Mg", "quadrupole_coupling_size_MHz": 1.56, "highest_NQR_line_MHz": 0.463}, "Mg3": {"Vzz_1e21_V_per_m2": -0.28, "asymmetry": 0.27, "isotope": "25Mg", "quadrupole_coupling_size_MHz": 1.36, "highest_NQR_line_MHz": 0.403}, "Mg4": {"Vzz_1e21_V_per_m2": -0.41, "asymmetry": 0.22, "isotope": "25Mg", "quadrupole_coupling_size_MHz": 1.95, "highest_NQR_line_MHz": 0.579}, "Mg5": {"Vzz_1e21_V_per_m2": -1.1, "asymmetry": 0.33, "isotope": "25Mg", "quadrupole_coupling_size_MHz": 5.31, "highest_NQR_line_MHz": 1.56}, "Mg6": {"Vzz_1e21_V_per_m2": 0.27, "asymmetry": 0.01, "isotope": "25Mg", "quadrupole_coupling_size_MHz": 1.28, "highest_NQR_line_MHz": 0.384}, "Mg7": {"Vzz_1e21_V_per_m2": -0.43, "asymmetry": 0.77, "isotope": "25Mg", "quadrupole_coupling_size_MHz": 2.06, "highest_NQR_line_MHz": 0.566}, "Mn": {"Vzz_1e21_V_per_m2": -2.36, "asymmetry": 0.11, "Vzz_axis": "along b (towards a neighbouring Y)", "isotope": "55Mn", "quadrupole_coupling_size_MHz": 18.8, "highest_NQR_line_MHz": 5.62}}}, "ground_state": {"method": "r²SCAN", "program": "dft", "energy_above_hull_meV_per_atom": 48, "magnetic_order": "ferromagnetic"}, "notes_on_the_results": {"notes": ["At Mn, a coarser mesh of k-points changes the gradient by 6%.", "By Löwdin's projections, Mn's d orbitals hold 5.49 electrons, and dxy + dx²−y² − (dxz + dyz)/2 − dz² is 0.00, with z along the axis of Vzz. These counts move charge from anions to cations, so they compare only between sites with like neighbours, and to about 0.03 electron. A positive imbalance makes Vzz more positive, but uneven p orbitals, which aren't counted, often outweigh it.", "At Y, Mg1, Mg2, Mg3, Mg4, Mg5, Mg6 and Mg7, a coarser mesh of k-points may change the gradient by up to a quarter, or by 0.04 × 10²¹ V/m² where it is small."]}, "run_times": {"this_property": ["r²SCAN single point with electric field gradients, 2 runs (16 atoms, spin-polarised): 86 s (256 k-points) and 2.1 min (600 k-points) on 16 vCPUs.", "r²SCAN single point (16 atoms, 648 k-points, spin-polarised): 2.6 min on 16 vCPUs (AMD EPYC).", "Together these used 97 vCPU-minutes."]}}